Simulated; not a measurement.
{"series": "Pb on In's site in different crystals, at a charge of +1, as a scatterer of heat", "what_changes": "the host, in order of its own conductivity", "about": "These values are gathered from the members' own records, and the series may have further members that aren't given here. A pair of members is compared in the methods that have both. The methods disagree on it if two put it in opposite orders, each by more than any stated margin, and it's otherwise too close to tell if one is within that margin. Signs are counted likewise. A percentage is null where the mean size is within the margin. Agreement between methods doesn't show that they're right.", "quantities": [{"quantity": "the thermal resistivity that 1e20 defects per cm³ add at 300 K, in m K/kW", "methods_and_checks": ["Each value is from VASP's force constants in that method, our T-matrix for one defect, and phono3py's Boltzmann equation, with our own sum over the three lowest branches. HSE06 and PBEsol take part of their force constants from r²SCAN, so the three aren't independent. Scattering by free carriers is left out, and for dopants that give them the measured added resistivity is typically four times r²SCAN's. For other impurities r²SCAN's is typically off by a factor of 1.6, either way. Both missed our pass mark of 1.5. Defects nearly always lower the conductivity, so the tally of signs says little here."], "members": [{"member": "In2O3", "note": "It's at 24d (0.2838, 0, 0.25).", "r²SCAN": 6.85, "HSE06": 6.18, "PBEsol": 6.98}, {"member": "ordered InGaZnO4", "r²SCAN": 5.33, "HSE06": 5.27, "PBEsol": 5.5}, {"member": "InAs", "r²SCAN": 16.3, "HSE06": 14.8, "PBEsol": 16.7}, {"member": "InP", "r²SCAN": 18.9, "HSE06": 17.4, "PBEsol": 19.5}], "agreement": {"all methods": {"on_each_member's_sign": {"agree": 4, "disagree": 0}, "on_each_pair's_order": {"agree": 6, "disagree": 0}}, "HSE06 against r²SCAN": {"on_each_member's_sign": {"agree": 4, "disagree": 0}, "on_each_pair's_order": {"agree": 6, "disagree": 0}, "mean_difference": -0.933, "mean_absolute_difference_as_percent_of_the_mean_size": 7.9, "mean_absolute_difference_in_changes_between_members_as_percent_of_their_mean_size": 10.3}, "PBEsol against r²SCAN": {"on_each_member's_sign": {"agree": 4, "disagree": 0}, "on_each_pair's_order": {"agree": 6, "disagree": 0}, "mean_difference": 0.325, "mean_absolute_difference_as_percent_of_the_mean_size": 2.7, "mean_absolute_difference_in_changes_between_members_as_percent_of_their_mean_size": 3.3}}}, {"quantity": "the fall in the conductivity, as a mean over directions, at 300 K with 1e20 defects per cm³, in per cent", "methods_and_checks": ["Each value is from VASP's force constants in that method, our T-matrix for one defect, and phono3py's Boltzmann equation, with our own sum over the three lowest branches. HSE06 and PBEsol take part of their force constants from r²SCAN, so the three aren't independent. Scattering by free carriers is left out, and for dopants that give them the measured added resistivity is typically four times r²SCAN's. For other impurities r²SCAN's is typically off by a factor of 1.6, either way. Both missed our pass mark of 1.5. Defects nearly always lower the conductivity, so the tally of signs says little here."], "members": [{"member": "In2O3", "note": "It's at 24d (0.2838, 0, 0.25).", "r²SCAN": 8.1, "HSE06": 7.1, "PBEsol": 7.9}, {"member": "ordered InGaZnO4", "r²SCAN": 11.6, "HSE06": 11.8, "PBEsol": 11.4}, {"member": "InAs", "r²SCAN": 29.2, "HSE06": 29.7, "PBEsol": 26.5}, {"member": "InP", "r²SCAN": 54.5, "HSE06": 55.0, "PBEsol": 50.6}], "agreement": {"margin": 1.0, "all methods": {"on_each_member's_sign": {"agree": 4, "disagree": 0}, "on_each_pair's_order": {"agree": 6, "disagree": 0}}, "HSE06 against r²SCAN": {"on_each_member's_sign": {"agree": 4, "disagree": 0}, "on_each_pair's_order": {"agree": 6, "disagree": 0}, "mean_difference": 0.05, "mean_absolute_difference_as_percent_of_the_mean_size": 2.1, "mean_absolute_difference_in_changes_between_members_as_percent_of_their_mean_size": 3.1}, "PBEsol against r²SCAN": {"on_each_member's_sign": {"agree": 4, "disagree": 0}, "on_each_pair's_order": {"agree": 6, "disagree": 0}, "mean_difference": -1.75, "mean_absolute_difference_as_percent_of_the_mean_size": 6.8, "mean_absolute_difference_in_changes_between_members_as_percent_of_their_mean_size": 8.7}}}, {"quantity": "the guest's mean stiffness against being moved alone, as a change in per cent from that of the atom that it replaces", "methods_and_checks": ["Each value is from VASP's force constants in that method, our T-matrix for one defect, and phono3py's Boltzmann equation, with our own sum over the three lowest branches. HSE06 and PBEsol take part of their force constants from r²SCAN, so the three aren't independent. Scattering by free carriers is left out, and for dopants that give them the measured added resistivity is typically four times r²SCAN's. For other impurities r²SCAN's is typically off by a factor of 1.6, either way. Both missed our pass mark of 1.5."], "members": [{"member": "In2O3", "note": "It's at 24d (0.2838, 0, 0.25).", "r²SCAN": 31.0, "HSE06": 37.0, "PBEsol": 31.0}, {"member": "ordered InGaZnO4", "r²SCAN": 28.0, "HSE06": 34.0, "PBEsol": 28.0}, {"member": "InAs", "r²SCAN": 5.0, "HSE06": 8.0, "PBEsol": 5.0}, {"member": "InP", "r²SCAN": 3.0, "HSE06": 7.0, "PBEsol": 3.0}], "agreement": {"margin": 2.0, "all methods": {"on_each_member's_sign": {"agree": 4, "disagree": 0}, "on_each_pair's_order": {"agree": 5, "disagree": 0, "too_close_to_tell": 1}}, "HSE06 against r²SCAN": {"on_each_member's_sign": {"agree": 4, "disagree": 0}, "on_each_pair's_order": {"agree": 5, "disagree": 0, "too_close_to_tell": 1}, "mean_difference": 4.75, "mean_absolute_difference_as_percent_of_the_mean_size": 28.4, "mean_absolute_difference_in_changes_between_members_as_percent_of_their_mean_size": 10.3}, "PBEsol against r²SCAN": {"on_each_member's_sign": {"agree": 4, "disagree": 0}, "on_each_pair's_order": {"agree": 5, "disagree": 0, "too_close_to_tell": 1}, "mean_difference": 0.0, "mean_absolute_difference_as_percent_of_the_mean_size": 0.0, "mean_absolute_difference_in_changes_between_members_as_percent_of_their_mean_size": 0.0}}}]}